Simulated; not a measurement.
{"formula": "Ag2CoF6", "space_group": "P2_1/c", "property": "band gap", "method": {"name": "HSE06, without phonons or spin–orbit coupling", "program": "dft", "known_error": "In our tests on 44 magnetic insulators of 3d metals, HSE06 missed the measured gap, mostly an edge of absorption, by 0.7 eV on average, and was usually too wide."}, "notes": ["Whether the gap is direct is judged in the zone of the magnetic cell, which is twice as large as the crystal's primitive cell and folds its bands.", "HSE06 can hold up moments and open a false gap in a compound that is really a metal, as many with one d electron or a mixed valence are.", "The remaining notes are on the crystal's structure and ground state.", "A non-collinear magnetic order, of which none was calculated, may be lower.", "r²SCAN+U can choose the wrong magnetic order, or give one to a crystal that really has none."], "caution": "The crystal's structure or ground state is in some doubt; see the notes after the results.", "values": {"band_gap_eV": 0.83, "gap_type": "direct", "least_direct_gap_eV": 0.83, "sizes_of_the_largest_moments_within_atomic_spheres_μB": {"Co": 3.13, "Ag": 0.34, "F": 0.17}}, "structure": {"cell": {"a": 5.527, "b": 8.492, "c": 6.516, "beta": 123.5}, "sites": [["Ag", "4e", 0.296, 0.1196, 0.7133], ["Co", "2a", 0, 0, 0], ["F", "4e", 0.0866, 0.018, 0.3393], ["F", "4e", 0.2169, 0.6797, 0.5868], ["F", "4e", 0.3404, 0.1244, 0.0758]], "relaxed_in": "r²SCAN+U (U = 2.3 eV on Co)", "starting_structure": "a calculated one from the Alexandria database"}, "ground_state": {"method": "r²SCAN+U", "program": "dft", "energy_above_hull_meV_per_atom": 64, "band_gap_eV": 0.38, "magnetic_order": "antiferromagnetic"}, "notes_on_the_results": {"notes": ["The remaining notes are on the crystal's structure and ground state.", "Another structure of this formula, one built by analogy with a form of Ag₂RhF₆, in space group P4_2/mnm, lies 40 meV per atom below the crystal."]}, "run_times": {"this_property": ["HSE06 single point with band energies, 2 runs (36 atoms, 16 k-points, bands at 8 k-points, spin-polarised): 91 to 95 s each on 32 vCPUs (AMD EPYC).", "PBEsol+U single point, 2 runs (36 atoms, 6 k-points, spin-polarised): 11 to 21 s each on 4 vCPUs (AMD EPYC).", "PBEsol+U search for the lowest filling of the orbitals (36 atoms, 6 k-points, spin-polarised, light settings): 93 s on 4 vCPUs (AMD EPYC).", "Together these used 1.8 vCPU-hours."]}}